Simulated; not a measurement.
{"material": "amorphous SiO₂/largely crystalline HfO₂ with an oxide layer of 75% Ta and 25% Sc", "family": "dipole layers between amorphous silica and largely crystalline hafnia", "design": {"dopant": "Sc", "codopant": "Ta", "share": 75}, "added_cations_1e14_per_cm2": {"Sc": 1.81, "Ta": 5.44}, "method": "Learned potentials made this structure. NEP89 quenched the two films, and PET-MAD relaxed them, and then, with every mass set to 25 u, melted the middle of the stack at 5000 K, held it at 3200 K for 4.5 ps, cooled it to 1400 K in 9 ps and then to 100 K, and relaxed it. r²SCAN at 500 eV (PAW, Γ point, dipole correction) then relaxed it for up to 12 steps, towards 0.12 eV/Å. Atoms tagged 0 stayed where the potentials put them, and those tagged 2 moved as one body. The undoped stacks' and crystalline oxides' values were calculated beforehand in the DFT code, with the same PAW files. A threshold shift is the vacuum step of a blank, which is the same stack with a layer of HfO₂, less this stack's.", "check_against_measurements": "This method missed its check: for six elements, differences between mean shifts were 0.32 V off, where 0.25 was allowed and predicting no change gives 0.44. That supports a large change's direction, and not its size. The other quantities are unchecked. Measured with Sc alone, in other stacks: −0.05 V for a whole film of its oxide, with fixed charge taken out (Adachi et al., ECS Transactions 11(4), 157, 2007).", "limits": "There is no silicon channel, gate metal or fixed charge, and the layer was put at the interface by hand. The potentials have no explicit long-range electrostatics. PET-MAD's energies favour large dipoles more than r²SCAN's do, so it probably exaggerates differences between layers. The slab's free faces can set its gap. The melt's height is fixed by an assumed volume for each oxide, which the added thickness mostly repeats.", "note": "This is one small glass. Its step scatters from glass to glass by 0.6 to 1.2 V, depending on the layer, so only the mean of many is a prediction. A state's shares are as the DFT code divides it among the atoms, and another division would give other shares.", "zero_of_the_shifts": "The blank only adds HfO₂ to HfO₂, which should shift nothing, yet its vacuum step lies 0.26 ± 0.05 V from that of the stack with no layer, for an unknown cause. So the zero of these shifts is unsure by about that much, and those from the blank were mostly more negative than the measured ones. This layer's mean shift is negative from the blank and positive from the stack with no layer, so the calculation doesn't show which way it moves a threshold.", "threshold_shift_of_all_cells_V": {"mean": -0.075, "standard_error": 0.071, "cells": 124, "mean_from_the_stack_with_no_layer": 0.193}, "r2SCAN": {"vacuum_step_hafnia_less_silica_eV": -1.345, "slab_gap_eV": 4.014, "highest_filled_state_shares": {"O": 0.95, "Si": 0.0, "Hf": 0.05, "Ta": 0.0, "Sc": 0.0}, "lowest_empty_state_shares": {"O": 0.39, "Si": 0.0, "Hf": 0.1, "Ta": 0.5, "Sc": 0.0}, "threshold_shift_V": 0.461, "largest_force_left_eV_per_angstrom": 0.119, "dopants": {"Sc": {"effective_coordination_number": 4.3, "oxygen_bond_angstrom": 2.025, "share_of_its_oxygens_on_Si": 0.22, "share_of_its_oxygens_on_Hf": 0.22}, "Ta": {"effective_coordination_number": 4.6, "oxygen_bond_angstrom": 1.926, "share_of_its_oxygens_on_Si": 0.04, "share_of_its_oxygens_on_Hf": 0.64}}, "Si_O_Si_bridges": 46, "oxygens_on_one_Si": 4, "O_O_bonds": 0}, "structure_from_the_learned_potentials": {"cell_angstrom": [10.5, 10.5, 29.0], "elements": "O Si O O O O Si O O O Si O O Si O O Si Si Si O O Si O O O Si Si O Si O O O Si O O Si Si O O Si O Si O Si O O O O Si Si O O Si O O Si O O Si O O O O O O O Si O O O Si O O O Hf O O O O O Hf O O Hf O O Hf O O O Hf O O O Hf O O O Hf O Hf O O O O O O O O O O O Hf O O Hf Hf Hf O O Hf O O Hf Hf Hf Hf Hf Hf Hf O O O Hf Hf Hf O O O O O O Hf O Ta O O Ta O O Ta O O O O O Ta O O Ta O O O O Ta Sc O O Sc O", "tags": "01001000101100110111010010110011010010011000100000010010000101110110111111221222111211221221211221211122211212222211212222212122211111112111121211111111111111111111111111", "positions_angstrom": [[7.891, 5.193, 6.144], [9.311, 1.981, 10.329], [6.822, 0.282, 7.873], [1.609, 0.13, 7.824], [1.83, 1.626, 10.117], [0.536, 1.276, 5.702], [8.693, 3.921, 6.808], [8.406, 7.182, 7.845], [2.82, 5.857, 12.195], [0.491, 7.145, 7.737], [8.846, 4.708, 9.89], [7.84, 1.848, 9.662], [2.058, 3.404, 5.194], [9.74, 7.282, 8.783], [9.644, 6.098, 9.881], [6.976, 8.728, 9.684], [4.563, 2.6, 8.082], [2.114, 6.563, 10.899], [3.741, 4.572, 12.515], [7.337, 4.876, 10.395], [5.439, 8.671, 7.577], [10.035, 8.335, 11.392], [3.94, 5.146, 5.055], [1.858, 6.798, 5.464], [2.251, 5.422, 9.67], [4.308, 0.776, 5.753], [5.904, 5.503, 10.688], [0.77, 7.208, 11.492], [6.03, 9.64, 8.727], [7.02, 7.79, 5.671], [6.015, 1.429, 12.054], [3.692, 0.659, 11.642], [7.302, 1.797, 8.139], [9.963, 8.583, 9.746], [4.41, 7.724, 5.309], [0.564, 7.515, 6.141], [6.932, 8.27, 11.246], [9.622, 7.086, 5.513], [4.414, 2.258, 5.005], [3.188, 2.002, 10.863], [9.391, 1.243, 11.721], [1.221, 1.483, 8.626], [6.127, 2.892, 8.18], [3.434, 6.524, 5.791], [5.124, 4.543, 11.717], [3.928, 3.719, 7.128], [5.436, 10.142, 5.396], [4.317, 1.161, 7.345], [8.194, 6.815, 6.264], [3.628, 3.622, 5.539], [8.135, 2.38, 6.855], [10.448, 9.404, 12.488], [0.884, 2.815, 6.123], [3.536, 6.479, 7.401], [10.161, 1.443, 9.038], [1.424, 10.497, 6.202], [8.848, 4.271, 8.368], [2.868, 0.084, 5.466], [5.616, 8.594, 5.96], [9.63, 3.555, 10.682], [0.703, 9.109, 5.883], [5.984, 9.384, 12.004], [3.044, 3.088, 12.132], [5.122, 10.466, 9.766], [10.112, 3.799, 6.034], [4.061, 2.624, 9.638], [3.522, 6.276, 8.989], [1.507, 2.741, 7.639], [4.988, 5.674, 9.357], [6.089, 6.915, 11.427], [5.228, 0.176, 11.373], [3.166, 7.54, 10.034], [1.064, 0.221, 18.209], [4.56, 1.708, 14.69], [10.088, 0.585, 22.466], [8.341, 9.969, 22.179], [8.54, 3.531, 19.652], [6.589, 9.647, 23.991], [8.339, 7.245, 21.987], [8.336, 1.995, 21.979], [10.454, 1.407, 16.907], [9.596, 2.148, 15.159], [1.875, 2.19, 16.226], [4.837, 8.499, 23.568], [9.99, 6.049, 20.365], [1.377, 1.196, 13.722], [1.337, 8.501, 23.572], [1.337, 4.722, 22.181], [3.088, 0.468, 20.389], [4.837, 9.97, 22.176], [8.337, 3.246, 23.565], [6.483, 0.838, 20.362], [8.338, 4.72, 22.179], [5.93, 10.357, 16.548], [8.575, 7.618, 19.879], [3.089, 1.954, 23.935], [3.092, 7.205, 23.944], [6.753, 6.494, 20.323], [6.588, 5.834, 22.47], [5.962, 2.46, 18.419], [7.848, 9.785, 16.988], [2.371, 9.49, 16.246], [4.835, 4.722, 22.18], [6.584, 7.206, 23.939], [6.587, 1.954, 23.933], [3.202, 6.147, 20.344], [2.447, 5.402, 16.383], [4.834, 7.246, 21.984], [9.891, 9.96, 16.373], [4.835, 1.995, 21.979], [10.084, 1.953, 23.938], [1.337, 9.97, 22.178], [3.087, 0.585, 22.464], [1.334, 7.248, 21.989], [10.459, 8.264, 19.089], [8.237, 1.644, 19.749], [8.339, 8.498, 23.57], [4.176, 9.154, 17.101], [3.086, 9.647, 23.992], [1.334, 1.998, 21.982], [4.836, 3.246, 23.565], [10.089, 9.645, 23.995], [10.085, 7.203, 23.947], [1.37, 6.91, 19.789], [10.087, 5.836, 22.473], [9.662, 4.661, 18.551], [1.336, 3.248, 23.567], [6.589, 0.583, 22.464], [3.086, 5.836, 22.472], [4.635, 1.614, 19.75], [0.406, 7.338, 16.249], [8.597, 1.192, 17.789], [7.872, 9.167, 18.839], [4.35, 5.547, 15.827], [4.941, 6.968, 19.741], [2.126, 3.796, 17.615], [6.587, 4.394, 23.993], [4.94, 8.667, 18.876], [7.484, 7.896, 16.354], [0.423, 2.699, 18.541], [1.187, 5.224, 18.767], [10.087, 4.394, 23.995], [1.381, 1.397, 19.804], [3.085, 4.394, 23.995], [8.475, 3.69, 15.227], [6.819, 2.378, 15.825], [9.996, 0.82, 20.383], [2.455, 2.459, 14.386], [7.499, 3.23, 13.598], [4.081, 0.774, 17.885], [5.21, 1.93, 16.774], [4.131, 3.545, 16.757], [4.452, 7.524, 15.974], [0.079, 4.191, 16.689], [6.415, 5.33, 15.429], [9.292, 5.151, 14.519], [0.946, 8.793, 17.244], [8.546, 6.391, 18.298], [1.446, 3.954, 14.186], [6.497, 1.678, 13.884], [8.11, 4.418, 17.026], [7.749, 0.383, 14.134], [2.954, 2.843, 19.302], [8.443, 8.003, 11.76], [7.094, 6.174, 16.949], [9.875, 0.518, 13.391], [3.999, 4.503, 14.1], [2.393, 7.989, 18.346], [0.635, 5.522, 15.311], [5.458, 5.982, 17.899]]}, "structure_after_r2SCAN": {"cell_angstrom": [10.5, 10.5, 29.0], "elements": "O Si O O O O Si O O O Si O O Si O O Si Si Si O O Si O O O Si Si O Si O O O Si O O Si Si O O Si O Si O Si O O O O Si Si O O Si O O Si O O Si O O O O O O O Si O O O Si O O O Hf O O O O O Hf O O Hf O O Hf O O O Hf O O O Hf O O O Hf O Hf O O O O O O O O O O O Hf O O Hf Hf Hf O O Hf O O Hf Hf Hf Hf Hf Hf Hf O O O Hf Hf Hf O O O O O O Hf O Ta O O Ta O O Ta O O O O O Ta O O Ta O O O O Ta Sc O O Sc O", "tags": "01001000101100110111010010110011010010011000100000010010000101110110111111221222111211221221211221211122211212222211212222212122211111112111121211111111111111111111111111", "positions_angstrom": [[7.891, 5.193, 6.144], [9.323, 1.959, 10.321], [6.822, 0.282, 7.873], [1.609, 0.13, 7.824], [1.834, 1.61, 10.122], [0.536, 1.276, 5.702], [8.693, 3.921, 6.808], [8.406, 7.182, 7.845], [2.83, 5.808, 12.2], [0.491, 7.145, 7.737], [8.89, 4.691, 9.89], [7.846, 1.847, 9.66], [2.058, 3.404, 5.194], [9.74, 7.282, 8.783], [9.675, 6.088, 9.873], [6.992, 8.748, 9.692], [4.563, 2.6, 8.082], [2.164, 6.533, 10.892], [3.811, 4.55, 12.455], [7.388, 4.856, 10.397], [5.439, 8.671, 7.577], [10.061, 8.296, 11.377], [3.94, 5.146, 5.055], [1.858, 6.798, 5.464], [2.326, 5.395, 9.665], [4.308, 0.776, 5.753], [5.952, 5.496, 10.61], [0.807, 7.176, 11.45], [6.03, 9.64, 8.727], [7.02, 7.79, 5.671], [6.063, 1.354, 11.965], [3.693, 0.619, 11.653], [7.302, 1.797, 8.139], [9.967, 8.58, 9.743], [4.41, 7.724, 5.309], [0.564, 7.515, 6.141], [6.947, 8.247, 11.242], [9.622, 7.086, 5.513], [4.414, 2.258, 5.005], [3.208, 1.961, 10.847], [9.435, 1.198, 11.697], [1.221, 1.483, 8.626], [6.127, 2.892, 8.18], [3.434, 6.524, 5.791], [5.107, 4.5, 11.533], [3.928, 3.719, 7.128], [5.436, 10.142, 5.396], [4.317, 1.161, 7.345], [8.194, 6.815, 6.264], [3.628, 3.622, 5.539], [8.135, 2.38, 6.855], [10.505, 9.346, 12.476], [0.884, 2.815, 6.123], [3.536, 6.479, 7.401], [10.162, 1.434, 9.02], [1.424, 10.497, 6.202], [8.848, 4.271, 8.368], [2.868, 0.084, 5.466], [5.616, 8.594, 5.96], [9.669, 3.53, 10.672], [0.703, 9.109, 5.883], [5.96, 9.324, 12.013], [3.134, 3.039, 12.122], [5.074, 10.411, 9.758], [10.112, 3.799, 6.034], [4.07, 2.588, 9.631], [3.576, 6.273, 8.981], [1.507, 2.741, 7.639], [5.078, 5.723, 9.261], [6.12, 6.88, 11.405], [5.216, 0.112, 11.361], [3.223, 7.518, 10.05], [1.303, 0.224, 18.027], [4.713, 1.659, 14.579], [10.401, 0.568, 22.314], [8.653, 9.952, 22.027], [8.836, 3.517, 19.488], [6.901, 9.63, 23.838], [8.652, 7.229, 21.834], [8.649, 1.979, 21.827], [10.672, 1.449, 16.749], [9.721, 2.246, 15.074], [2.146, 2.145, 16.149], [5.15, 8.483, 23.416], [10.301, 6.045, 20.207], [1.463, 1.112, 13.704], [1.65, 8.484, 23.419], [1.649, 4.706, 22.029], [3.382, 0.441, 20.241], [5.15, 9.953, 22.024], [8.65, 3.23, 23.413], [6.795, 0.828, 20.208], [8.651, 4.704, 22.027], [6.191, 10.315, 16.414], [8.881, 7.601, 19.722], [3.402, 1.937, 23.783], [3.405, 7.189, 23.792], [7.082, 6.457, 20.18], [6.9, 5.818, 22.318], [6.186, 2.468, 18.277], [8.114, 9.76, 16.798], [2.666, 9.471, 16.072], [5.148, 4.705, 22.028], [6.897, 7.19, 23.786], [6.899, 1.938, 23.781], [3.514, 6.155, 20.193], [2.787, 5.456, 16.262], [5.146, 7.23, 21.832], [10.165, 9.999, 16.146], [5.148, 1.979, 21.827], [10.397, 1.936, 23.786], [1.65, 9.954, 22.026], [3.4, 0.568, 22.312], [1.647, 7.232, 21.837], [10.756, 8.245, 18.909], [8.555, 1.631, 19.615], [8.652, 8.482, 23.418], [4.442, 9.097, 16.971], [3.399, 9.63, 23.839], [1.647, 1.981, 21.829], [5.149, 3.23, 23.413], [10.402, 9.629, 23.842], [10.398, 7.187, 23.795], [1.691, 6.921, 19.633], [10.4, 5.82, 22.321], [9.994, 4.646, 18.414], [1.648, 3.232, 23.415], [6.902, 0.567, 22.311], [3.399, 5.82, 22.32], [4.93, 1.59, 19.63], [0.677, 7.344, 16.099], [8.849, 1.141, 17.658], [8.156, 9.105, 18.64], [4.671, 5.521, 15.697], [5.276, 6.904, 19.58], [2.427, 3.823, 17.471], [6.899, 4.378, 23.841], [5.249, 8.594, 18.73], [7.823, 7.862, 16.161], [0.691, 2.699, 18.401], [1.53, 5.217, 18.674], [10.4, 4.377, 23.843], [1.679, 1.375, 19.623], [3.398, 4.378, 23.843], [8.567, 3.768, 14.976], [6.996, 2.347, 15.655], [10.306, 0.796, 20.235], [2.644, 2.32, 14.293], [7.606, 3.179, 13.376], [4.359, 0.712, 17.774], [5.43, 1.896, 16.661], [4.414, 3.549, 16.619], [4.834, 7.494, 15.849], [0.498, 4.253, 16.595], [6.802, 5.225, 15.261], [9.594, 5.132, 14.362], [1.22, 8.816, 17.07], [8.85, 6.367, 18.147], [1.755, 3.893, 14.144], [6.647, 1.622, 13.76], [8.472, 4.398, 16.859], [7.906, 0.329, 14.048], [3.245, 2.812, 19.155], [8.463, 7.987, 11.751], [7.446, 6.151, 16.79], [9.974, 0.468, 13.368], [4.294, 4.557, 13.979], [2.686, 8.022, 18.174], [0.952, 5.531, 15.169], [5.819, 5.926, 17.746]]}, "run_times": ["melt and quench of 2 cells with the learned potential PET-MAD, 64 runs (170 atoms): 2,195 to 5,505 s each on 4 vCPUs (AMD EPYC, Intel Xeon).", "r²SCAN relaxation, 126 runs (170 atoms): 146 to 971 s each on 16 vCPUs (AMD EPYC, Intel Xeon).", "HSE06 single point, 4 runs (170 atoms): 446 to 531 s each on 16 vCPUs (AMD EPYC)."]}